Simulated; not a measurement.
{"guest": "Nb", "face": "NiSi(111)", "about": "Nb in place of Si, from the face inwards. That bears on whether it gathers at the face of a growing film of NiSi, or is buried in it. The face was cut from the crystal with a = 5.16, b = 3.36, c = 5.60 Å, with Ni and Si outermost.", "method": "Plane-wave PAW DFT in VASP 6.6.1, with its usual datasets at 450 eV. rev-vdW-DF2 made the structures, from the proposals of the learned potential PET-MAD. RPBE, BEEF-vdW and r²SCAN+rVV10 are single points on those, with all lengths scaled to each one's own lattice. The face is an ideal one, in a small cell with no other defect, and energies are electronic unless they say otherwise. The slab is Ni36Si40, 10.7 Å thick with its lowest 26 atoms held, in a cell of 0.77 nm² by 24.3 Å. Its k-mesh is 2×3 shifted for structures and 4×5 shifted for energies, which are extrapolated from a Gaussian smearing of 0.2 eV, and have a dipole correction. The slab's runs have no spin, and each state was tested for a magnet from one start in rev-vdW-DF2. As the clean slab relaxed, an atom moved by 0.33 Å from the ideal cut. Against rev-vdW-DF2's, lengths are +1.0% in RPBE, +0.5% in BEEF-vdW, -0.8% in r²SCAN+rVV10. The guest is counted from solid Nb, and the atom that it replaces from solid Si, which needn't be in equilibrium with this compound.", "search": "One Si atom was replaced in each of 4 of its planes. At each site, PET-MAD relaxed 32 starts up to 1.5 Å off the site, and DFT the lowest one or two that stayed within 2.4 Å of it and left the other atoms on theirs. Any structure in which whole planes of the film had slid was set aside, even if lower, since these values are for the unfaulted film. The guest may be lower between the atoms, on top of the face, or where a neighbour has filled the site, none of which is sought here, and nor is any barrier.", "known_errors": ["Our check against measurements, mostly quoted ones, had only lone atoms in pure metals, with no halogen and only two on a lattice site. It added the interstitials' zero-point energies. For the deepest H's energy against the enthalpy of solution in the bulk, in 14 cases (H), rev-vdW-DF2 was off by a mean 0.11 eV (24% of their mean size), and by 21% in the changes between them, which met our mark. The first figure is 42% in RPBE, 52% in BEEF-vdW and 23% in r²SCAN+rVV10. For the face's state against the deepest, beside the enthalpy of segregation, in 15 cases (C, S, Si and H), rev-vdW-DF2 was off by a mean 0.29 eV (23% of their mean size), and by 56% in the changes between them, which missed our mark. The first figure is 25% in RPBE, 25% in BEEF-vdW and 30% in r²SCAN+rVV10. Those on a lattice site were off by 0.70 eV (50%) and 0.75 eV (79%), against measurements that we had marked beforehand as weak.", "In random samples, the differences between a case's states and tops moved by a mean 0.01 eV (1% of their mean size) and at most 0.10 eV, in 174 cases, with two more k-points each way in rev-vdW-DF2. Lone atoms' formation energies then moved by a mean 0.01 eV (1% of their mean size) and at most 0.14 eV, in 171 cases. The Bader charges' grid wasn't tested.", "Our DFT code, a second code with its own datasets, differed on the energies between states and tops by a mean 0.02 eV (1% of their mean size) and at most 0.14 eV, in 122 cases, and in r²SCAN+rVV10 by a mean 0.02 eV (1% of their mean size) and at most 0.15 eV, in 122 cases. It didn't repeat the formation energies.", "On lattice sites, a larger slab moved those differences in rev-vdW-DF2 by a mean 0.11 eV (13% of their mean size) and at most 0.53 eV, in 18 cases, and the formation energies by a mean 0.09 eV (5% of their mean size) and at most 0.59 eV, in 20 cases.", "Between the atoms, a larger slab moved those differences in rev-vdW-DF2 by a mean 0.08 eV (4% of their mean size) and at most 0.37 eV, in 9 cases, and the formation energies by a mean 0.05 eV (4% of their mean size) and at most 0.20 eV, in 9 cases.", "With three times the starts, on the same potential, 1 of 119 states and 1 of 15 tops were new or over 0.05 eV lower."], "sites": [{"site_under_the_outermost_atoms_Å": 0.0, "the_guest_lies": "in the site", "formation_energy_eV": {"rev-vdW-DF2": 1.32, "RPBE": 1.14, "BEEF-vdW": 1.13, "r²SCAN+rVV10": 1.18, "range": "0.19 eV, 16% of their mean size", "signs": "agree"}, "energy_over_that_at_4.9_Å_eV": {"rev-vdW-DF2": -0.34, "RPBE": -0.41, "BEEF-vdW": -0.38, "r²SCAN+rVV10": -0.48, "range": "0.14 eV, 35% of their mean size", "signs": "agree"}, "in_rev-vdW-DF2": {"move_off_the_site_Å": 0.44, "height_over_the_clean_face's_outermost_atoms_Å": 0.01, "nearest_neighbours_Å": {"Ni": [2.38, 2.53, 2.6, 2.7], "Si": [2.63, 2.69, 2.87]}, "bader_charge_e": 1.0, "largest_move_of_a_film_atom_Å": 0.62, "it_and_its_neighbours_Å": "Nb 0.00 0.00 0.01; Ni -0.06 1.34 -1.96; Ni -2.50 -0.30 -0.21; Ni 2.11 -0.04 -1.51; Si -1.20 -2.30 -0.40; Si -1.87 1.91 -0.30; Ni 1.10 -2.40 -0.57; Si -1.63 -0.35 -2.32"}}, {"site_under_the_outermost_atoms_Å": 0.3, "the_guest_lies": "beside or over the vacancy, rather than in it", "formation_energy_eV": {"rev-vdW-DF2": 1.08, "RPBE": 0.93, "BEEF-vdW": 0.93, "r²SCAN+rVV10": 0.92, "range": "0.16 eV, 17% of their mean size", "signs": "agree"}, "energy_over_that_at_4.9_Å_eV": {"rev-vdW-DF2": -0.59, "RPBE": -0.61, "BEEF-vdW": -0.59, "r²SCAN+rVV10": -0.75, "range": "0.16 eV, 25% of their mean size", "signs": "agree"}, "in_rev-vdW-DF2": {"move_off_the_site_Å": 0.84, "height_over_the_clean_face's_outermost_atoms_Å": -0.18, "nearest_neighbours_Å": {"Ni": [2.39, 2.52, 2.74, 2.86, 2.9], "Si": [2.65, 2.68]}, "bader_charge_e": 1.02, "largest_move_of_a_film_atom_Å": 0.33, "it_and_its_neighbours_Å": "Nb 0.00 0.00 -0.18; Ni -1.20 -1.06 -1.95; Ni 2.03 1.50 -0.23; Si -2.65 0.04 -0.24; Si -0.56 -2.61 0.05; Ni -0.12 1.28 -2.60; Ni 1.25 -2.27 -1.38; Ni -0.15 2.88 -0.52"}}, {"site_under_the_outermost_atoms_Å": 2.5, "the_guest_lies": "in the site", "formation_energy_eV": {"rev-vdW-DF2": 1.29, "RPBE": 1.01, "BEEF-vdW": 1.0, "r²SCAN+rVV10": 1.19, "range": "0.29 eV, 26% of their mean size", "signs": "agree"}, "energy_over_that_at_4.9_Å_eV": {"rev-vdW-DF2": -0.38, "RPBE": -0.54, "BEEF-vdW": -0.51, "r²SCAN+rVV10": -0.48, "range": "0.16 eV, 34% of their mean size", "signs": "agree"}, "in_rev-vdW-DF2": {"move_off_the_site_Å": 0.66, "height_over_the_clean_face's_outermost_atoms_Å": -1.88, "nearest_neighbours_Å": {"Ni": [2.4, 2.48, 2.56, 2.68, 2.74], "Si": [2.66, 2.72, 2.76, 2.79]}, "bader_charge_e": 1.11, "largest_move_of_a_film_atom_Å": 0.84, "it_and_its_neighbours_Å": "Nb 0.00 0.00 -1.88; Ni -0.03 0.95 0.32; Ni -2.28 0.46 -2.73; Ni 0.97 -2.01 -3.13; Si -1.37 -1.76 -3.32; Ni 1.78 0.43 -3.84; Si 1.33 -2.12 -0.80; Ni 1.85 1.97 -1.43; Si -2.20 0.05 -0.21; Si 2.10 0.10 -0.04"}}, {"site_under_the_outermost_atoms_Å": 4.9, "the_guest_lies": "in the site", "formation_energy_eV": {"rev-vdW-DF2": 1.66, "RPBE": 1.55, "BEEF-vdW": 1.51, "r²SCAN+rVV10": 1.67, "range": "0.16 eV, 10% of their mean size", "signs": "agree"}, "in_rev-vdW-DF2": {"move_off_the_site_Å": 0.43, "height_over_the_clean_face's_outermost_atoms_Å": -4.59, "nearest_neighbours_Å": {"Ni": [2.45, 2.45, 2.48, 2.57, 2.6, 2.67, 2.96], "Si": [2.75, 2.85, 2.88, 2.98]}, "bader_charge_e": 1.16, "largest_move_of_a_film_atom_Å": 0.54, "it_and_its_neighbours_Å": "Nb 0.00 0.00 -4.59; Ni -2.35 -0.14 -5.25; Ni -0.01 -0.07 -2.13; Ni 1.94 1.49 -4.19; Ni -0.44 1.26 -6.79; Ni 1.85 -0.06 -6.42; Ni 0.91 -2.36 -5.42; Si 0.82 -2.14 -3.07; Si -1.37 -2.23 -5.72; Si 0.11 2.19 -2.72; Ni -2.11 1.45 -3.09; Si -2.23 -0.78 -2.77"}}], "doubts": ["Some of these results are doubtful; see the notes after them."], "notes_on_the_results": {"doubts": ["The state at 2.5 Å has a whole plane of the film shifted sideways by 0.3 Å, so its energy may depend on the slab's size."]}, "run_times": ["rev-vdW-DF2 single points on a crystal at several volumes in VASP, 3 runs (1 to 8 atoms): 382 to 1,259 s each on 16 vCPUs (AMD EPYC).", "RPBE single points on a crystal at several volumes in VASP, 3 runs (1 to 8 atoms): 23 to 200 s each on 16 vCPUs (AMD EPYC, Intel Xeon).", "BEEF-vdW single points on a crystal at several volumes in VASP, 3 runs (1 to 8 atoms): 380 to 592 s each on 16 vCPUs (AMD EPYC).", "r²SCAN+rVV10 single points on a crystal at several volumes in VASP, 3 runs (1 to 8 atoms): 96 to 719 s each on 16 vCPUs (AMD EPYC).", "a search with the learned potential PET-MAD, 5 runs (76 atoms): 47 to 60 s each on 16 vCPUs (AMD EPYC, Intel Xeon).", "rev-vdW-DF2 relaxation of a slab in VASP, with the learned potential PET-MAD choosing the steps, 7 runs (76 atoms): 633 to 1,078 s each on 16 vCPUs (AMD EPYC, Intel Xeon).", "rev-vdW-DF2 single point on a slab in VASP, with Bader's charges by critic2, 6 runs (76 atoms): 831 to 1,380 s each on 16 vCPUs (AMD EPYC, Intel Xeon).", "RPBE, BEEF-vdW and r²SCAN+rVV10 single points on a slab in VASP, 5 runs (76 atoms): 3,671 to 6,036 s each on 16 vCPUs (AMD EPYC, Intel Xeon).", "rev-vdW-DF2 test for spin in VASP, 5 runs (76 atoms): 3,840 to 6,738 s each on 16 vCPUs (AMD EPYC, Intel Xeon)."]}